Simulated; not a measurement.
{"formula": "Cs2NaLaBr6", "space_group": "Fm-3m", "property": "Bader charges", "method": {"name": "r²SCAN+rVV10, with Bader's analysis of the density", "program": "our DFT code", "known_error": "In our tests on over 100 crystals, our DFT code's and VASP's mean charges of an element differed by 0.01 e in the median, and by about 0.3 e at most, in perchlorates, where our DFT code's match a calculation with all the electrons."}, "notes": ["A Bader charge is not an oxidation state: in a salt it's usually smaller, and in an alloy it also counts how the atoms share the space.", "Our own script averages the atoms' charges, and gives any maximum of the density on a bond between two like atoms of a non-metal or metalloid to those atoms.", "The remaining notes are on the crystal's structure and ground state.", "The gap of a halide in r²SCAN+rVV10 is typically 25 to 35% too narrow, by our tests."], "values": {"mean_charges_e": {"Cs": 0.88, "Na": 0.87, "La": 1.99, "Br": -0.77}, "mean_basin_volumes_Å3": {"Cs": 42.9, "Na": 8.8, "La": 20.9, "Br": 43.2}}, "structure": {"cell": {"a": 11.466}, "sites": [["Cs", "8c", 0.25, 0.25, 0.25], ["Na", "4a", 0, 0, 0], ["La", "4b", 0.5, 0.5, 0.5], ["Br", "24e", 0.2471, 0, 0]], "relaxed_in": "r²SCAN+rVV10", "starting_structure": "a calculated one from the Materials Project"}, "ground_state": {"method": "r²SCAN+rVV10", "program": "our DFT code", "energy_above_hull_meV_per_atom": 24, "magnetic_order": "none"}, "run_times": {"this_property": ["Our DFT code, r²SCAN+rVV10 single point with Bader charges (10 atoms, 5×5×5 k-mesh): 22 s on 4 vCPUs (AMD EPYC)."]}}